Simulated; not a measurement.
{"formula": "Zr3Te4S2", "space_group": "P3m1", "property": "electric field gradients and quadrupole couplings", "method": {"name": "r²SCAN+rVV10", "program": "dft", "known_error": "In our tests on 74 crystals, 83 quadrupole couplings of various elements lay typically 10% from the measured ones, and within 25% four times in five, though small ones can be far off."}, "notes": ["The gradients are for atoms at rest. Vzz is the tensor's principal value of largest size. A coupling is the size of eQVzz/h, for the isotope's tabulated quadrupole moment Q (Stone, IAEA, INDC(NDS)-0833, 2021). A site's number counts its element's sites in the structure's order.", "Spin–orbit coupling is left out, which can move the gradients at and beside Te. In our tests it moved some heavy elements' by next to nothing, and Bi's in Bi₂Se₃ by over half."], "caution": "The crystal's structure or ground state is in some doubt; see the notes after the results.", "structure": {"cell": {"a": 3.878, "c": 19.511}, "sites": [["Zr", "1a", 0, 0, 0], ["Zr", "1a", 0, 0, 0.3197], ["Zr", "1a", 0, 0, 0.6762], ["Te", "1b", "1/3", "2/3", 0.2262], ["Te", "1b", "1/3", "2/3", 0.58], ["Te", "1b", "1/3", "2/3", 0.9038], ["Te", "1c", "2/3", "1/3", 0.413], ["S", "1c", "2/3", "1/3", 0.0648], ["S", "1c", "2/3", "1/3", 0.7409]], "relaxed_in": "r²SCAN+rVV10", "starting_structure": "a calculated one, made by putting other elements into a structure from the Materials Project or the Crystallography Open Database and relaxing it with the learned potential PET-OMat"}, "values": {"sites": {"Zr1": {"Vzz_1e21_V_per_m2": -0.15, "asymmetry": 0.0, "isotope": "91Zr", "quadrupole_coupling_size_MHz": 0.646, "highest_NQR_line_MHz": 0.194}, "Zr2": {"Vzz_1e21_V_per_m2": -4.93, "asymmetry": 0.0, "isotope": "91Zr", "quadrupole_coupling_size_MHz": 21.0, "highest_NQR_line_MHz": 6.3}, "Zr3": {"Vzz_1e21_V_per_m2": -0.11, "asymmetry": 0.0, "isotope": "91Zr", "quadrupole_coupling_size_MHz": 0.479, "highest_NQR_line_MHz": 0.144}, "Te1": {"Vzz_1e21_V_per_m2": -5.48, "asymmetry": 0.0}, "Te2": {"Vzz_1e21_V_per_m2": -8.07, "asymmetry": 0.0}, "Te3": {"Vzz_1e21_V_per_m2": -9.75, "asymmetry": 0.0}, "Te4": {"Vzz_1e21_V_per_m2": -3.42, "asymmetry": 0.0}, "S1": {"Vzz_1e21_V_per_m2": 0.53, "asymmetry": 0.0, "Vzz_axis": "along c", "isotope": "33S", "quadrupole_coupling_size_MHz": 0.884, "highest_NQR_line_MHz": 0.442}, "S2": {"Vzz_1e21_V_per_m2": 0.48, "asymmetry": 0.0, "Vzz_axis": "along c", "isotope": "33S", "quadrupole_coupling_size_MHz": 0.804, "highest_NQR_line_MHz": 0.402}}}, "ground_state": {"method": "r²SCAN+rVV10", "program": "dft", "energy_above_hull_meV_per_atom": 13, "magnetic_order": "none"}, "notes_on_the_results": {"notes": ["By Löwdin's projections, S1's p orbital along the axis of Vzz holds 1.56 electrons, and the two across it 1.56 each on average; S2's p orbital along the axis of Vzz holds 1.56 electrons, and the two across it 1.56 each on average. These counts move charge from anions to cations, so they compare only between sites with like neighbours, and to about 0.03 electron. In our tests an imbalance of under 0.2 electron followed the gradient poorly.", "At Zr1, Zr2, Zr3, Te1, Te2, Te3 and Te4, a coarser mesh of k-points may change the gradient by up to a quarter, or by 0.04 × 10²¹ V/m² where it is small.", "The remaining notes are on the crystal's structure and ground state.", "The crystal's relaxation moved far from the starting structure."]}, "run_times": {"this_property": ["r²SCAN+rVV10 single point with electric field gradients, 2 runs (9 atoms): 21 s (972 k-points) and 31 s (1,764 k-points) on 16 vCPUs (AMD EPYC).", "r²SCAN+rVV10 single point (9 atoms, 441 k-points): 16 s on 16 vCPUs (AMD EPYC).", "Together these used 18 vCPU-minutes."]}}